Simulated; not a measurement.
{"formula": "Zn2MnTa2O8", "space_group": "C2/c", "property": "Bader charges", "method": {"name": "r²SCAN+U (U = 1.7 eV on Mn), with Bader's analysis of the density", "program": "our DFT code", "known_error": "In our tests on over 100 crystals, our DFT code's and VASP's mean charges of an element differed by 0.01 e in the median, and by about 0.3 e at most, in perchlorates, where our DFT code's match a calculation with all the electrons."}, "notes": ["Sites are numbered by element in the order of the structure's list, and are given only where an element's atoms differ by 0.05 e or more.", "A Bader charge is not an oxidation state: in a salt it's usually smaller, and in an alloy it also counts how the atoms share the space.", "Our own script averages the atoms' charges, and gives any maximum of the density on a bond between two like atoms of a non-metal or metalloid to those atoms.", "The values leave out spin–orbit coupling.", "The remaining notes are on the crystal's structure and ground state.", "In our tests on oxides of divalent Mn or Ni, the gap in r²SCAN with a U was mostly too narrow, by up to 1.8 eV.", "r²SCAN+U can choose the wrong magnetic order, or give one to a crystal that really has none."], "values": {"mean_charges_e": {"Zn": 1.36, "Mn": 1.62, "Ta": 2.98, "O": -1.29}, "charges_of_unlike_sites_e": {"O1": -1.24, "O2": -1.29, "O3": -1.33, "O4": -1.29}, "mean_basin_volumes_Å3": {"Zn": 9.5, "Mn": 9.8, "Ta": 9.3, "O": 12.8}}, "structure": {"cell": {"a": 19.35, "b": 5.911, "c": 5.243, "beta": 90.22}, "sites": [["Zn", "8f", 0.22, 0.1522, 0.2341], ["Mn", "4e", 0, 0.156, 0.25], ["Ta", "8f", 0.1173, 0.3404, 0.7339], ["O", "8f", 0.0609, 0.1254, 0.5935], ["O", "8f", 0.0718, 0.3908, 0.0656], ["O", "8f", 0.1805, 0.396, 0.4354], ["O", "8f", 0.1941, 0.1466, 0.8649]], "relaxed_in": "r²SCAN+U (U = 1.7 eV on Mn)", "starting_structure": "a measured one from the Crystallography Open Database"}, "ground_state": {"method": "r²SCAN+U", "program": "our DFT code", "energy_above_hull_meV_per_atom": 8, "magnetic_order": "antiferromagnetic"}, "run_times": {"this_property": ["Our DFT code, r²SCAN+U single point with Bader charges (26 atoms, 128 k-points, spin-polarised): 51 s on 16 vCPUs (AMD EPYC)."]}}